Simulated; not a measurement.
{"subject": "A step of wet etching: the Ti–N bond of Ti(OOH)(OH)₂–NHTi(OH)₃, attacked in water by H₃O⁺ (hydrolysis), with 3 further water molecules", "context": "The cluster is a free molecule that stands for one site of titanium nitride in peroxide, with no lattice to hold it. A metal starts with at most four neighbours here, fewer than it has in many solids, and so may react far more easily than its film. Its levels include its uptake of water, which is taken to be fast, so they aren't like for like with a nonmetal's. It can take up only the case's own few waters, which it shares with any second metal, so it may still have too few. The etchant is met in acid baths. Clusters and etchants are crossed systematically, so this needn't be a workable etch, and one step's rate isn't a film's etch rate.", "cluster_smiles": "O[O][Ti:1]([OH])([OH])[NH:2][Ti]([OH])([OH])[OH]", "etchant_smiles": "[OH3+:3]", "numbered_atoms": "1 is the centre, 2 leaves it, and 3 or an atom like it attacks. Protons on N, O, S and halogens are free to move, so the names are of the starting forms.", "total_charge": 1, "method": {"search": "A learned potential (OrbMol-v2), with a correction for the solvent that we fitted to DFT, searched at random for the complexes, intermediates and saddles, with protons passing directly or by way of the other molecules. It kept only paths on which the named etchant breaks the named bond, though a water may bind the centre too, and which leave the cluster's other bonds whole. So an attack by another of the molecules, on another bond or on a capping group may be faster. It also left out structures with a further bridge to a metal, which can be much lower. Most of that search ran on a quicker network that we taught to copy the potential, which then refined the lowest. A second search tried more of the waters on each metal, and other ways of sharing them and their protons, at the minima and saddles of the likelier paths, and a third did so again at those that then seemed to decide the barrier. DFT converged those that seemed clearly lower, and ωB97M-V chose among them. B3LYP-D4 binds each of a metal's ligands about 10 kJ/mol more weakly than ωB97M-V. That, and its liking for H₃O⁺, were then allowed for in choosing those forms, the paths and the side wells. All structures are closed shells, so no path by way of radicals, or of the solid's own electrons and holes, was searched.", "structures_and_vibrations": "B3LYP-D4 in PySCF, in a C-PCM continuum of water with SMD's radii (but at least 2 Å for metals), then converged the lowest candidates, followed each saddle downhill to both its ends by relaxations in short steps, and gave the vibrations, by differences of its forces. Its basis is def2-SVP on H to F, and def2-TZVP on heavier atoms without the main groups' f functions, with diffuse functions on N, chalcogens and halogens. Every structure, vibration and energy here is from DFT or beyond. ", "energies": "Final energies are single points by PySCF, in the def2-TZVPD basis with density fitting, in SMD's continuum of water at 25 °C, with SMD18's radii for Br and I and at least 2 Å for each metal. Elements past Kr have def2's scalar-relativistic core potentials, and there is no other relativity, no spin–orbit coupling and no counterpoise correction. The second continuum is C-PCM, with 1.2 times the van der Waals radii (1.32 Å for H, and at least 2.4 Å for metals) and no surface tensions. The values in a vacuum are on the same structures. There most ions with two or more negative charges don't bind their last electrons, which only the basis holds in. CCSD(T) is a composite estimate of its basis limit in a vacuum, with ωB97M-V's solvation energy added: Hartree–Fock in quadruple zeta, MP2's correlation extrapolated from triple and quadruple zeta (both by PySCF), and Psi4's DLPNO-CCSD(T) less its local MP2 in triple zeta, with its normal cut-offs, but for a tight one on pairs and looser ones on triples. The bases are jun-cc-pV(n+d)Z for H, B to F and Al to Cl, cc-pwCVnZ for the d block, and aug-cc-pwCVnZ less its highest diffuse shell for the heavier p block, with core potentials from Cu on. The d block's outer cores and the heavier p block's d shells are correlated, and other cores are frozen. On 14 small reactions of ours, the local approximation was 0.014 eV (0.6% of their mean size) from canonical CCSD(T) on average, and at most 0.04 eV (3%), and bound every complex a little too weakly.", "charges_and_bond_orders": "Charges, Wiberg's bond orders (both in intrinsic atomic orbitals) and frontier levels are ωB97M-V's in SMD. Atoms are numbered by their lines in that point's own structure, and angles are in degrees.", "free_energies": "A free energy adds to each method's energy the zero-point and thermal terms of a rigid rotor and harmonic oscillator, with Grimme's free-rotor entropy for soft modes, at 1 mol/L. Each state is the lowest arrangement that was found for it, with no symmetry number or entropy of conformers, so values are for one bond. Changes of conformer and of hydrogen bonds, the moves of protons away from an intermediate's centre or within the reactants' and products' complexes, and a metal's uptake of water are all taken to be fast.", "barriers_and_rates": "The barrier is the largest rise in free energy along the path, from the separate reactants, their complex, or any intermediate that is reached before that rise's top. B3LYP-D4, with estimated thermal terms, judges which minima off the path are so reached. But where such a minimum seemed deep enough to raise the barrier, and its way in lay within about 30 kJ/mol of that top, ωB97M-V at 25 °C settles it for all methods. Every method's barrier is along the path that is lowest by ωB97M-V, which needn't be its own lowest. Rates are Eyring's, with no tunnelling or recrossing. The continuum is that of pure water at 25 °C at every temperature, which is a rough stand-in for a hot or concentrated bath, and its own entropy is counted in the energy. Bringing molecules together costs a gas's entropy here, so a barrier from the separate reactants probably grows too fast with temperature, by roughly 15 kJ/mol in 100 K, and these rates give no reliable activation energy."}, "known_errors": "These calculations missed their check against measurements, in every method. On 31 measured rates of molecules in water, ωB97M-V's barriers are 13 kJ/mol (17%) off on average, which is over a hundredfold in rate. It orders 49 of 53 clearly different pairs of molecules' rates rightly, but its differences are about as far off as the measured ones are large. Against 19 etch rates of Si, Ge and their compounds, each taken as one site's barrier, it's 27 kJ/mol (30%) off, and orders only 16 of 21 clear pairs rightly, so it doesn't predict selectivities. Its 22 activation energies are 30 kJ/mol (51%) too low on average. No molecule tested an oxidation, fluoride's attack on Si, or any bond of Si or Ge but Si–O, and nothing tested HfO₂, ZrO₂, a low-k film or any III–V compound but AlN. For metals, ωB97M-V's barriers are 15 kJ/mol (29%) too low on average for eight exchanges on dissolved Al and Ga. Against nine etch rates of metals' oxides they are 44 (54%) too low, and order only 8 of 14 clear pairs rightly. Water's own path also runs in such a bath, so a barrier above water's doesn't mean that this etchant slows the step. In our own tests, three new searches in place of the one, with an earlier and less thorough way of following them up, moved 102 barriers by 4 kJ/mol (6%) on average, 13 of them by over 10, and by at most 26. Converging and vibrating the structures again in a triple-zeta basis on every atom moved 21 smaller cases' barriers by 1.2 kJ/mol (1.4%) on average, and by at most 4. The forces leave out the grid's response. Adding it, on a finer grid, moved 34 structures' free energies by 0.3 kJ/mol on average (0.4% of a typical barrier), and by at most 3.", "separate_reactants": {"about": "The zero of every level is the cluster alone at 1 mol/L, and the etchant together with its waters at 1 mol/L, each in the continuum. The cluster's form has NH₂(Ti)(Ti) and O(Ti) in place of the named form's NH(Ti)(Ti) and OH(Ti), since none was found that is clearly lower by ωB97M-V. Its metal has taken up no more water there, so the other levels include any that it then binds.", "cluster": {"centre": "Ti3", "centre's_charge": 1.51, "centre's_neighbours": [{"atoms": "Ti3–N6", "group": "NH₂(Ti), which leaves", "length_ang": 2.068, "bond_order": 0.58, "charge": -0.94, "hydrogen_bonds_accepted": 0}, {"atoms": "Ti3–O1", "group": "OH(O)", "length_ang": 2.08, "bond_order": 0.37, "charge": -0.38, "hydrogen_bonds_accepted": 0, "angle_from_the_leaving_atom": 87}, {"atoms": "Ti3–O2", "group": "O(O)", "length_ang": 1.869, "bond_order": 0.8, "charge": -0.42, "hydrogen_bonds_accepted": 0, "angle_from_the_leaving_atom": 120}, {"atoms": "Ti3–O4", "group": "OH", "length_ang": 1.803, "bond_order": 1.06, "charge": -0.74, "hydrogen_bonds_accepted": 0, "angle_from_the_leaving_atom": 98}, {"atoms": "Ti3–O5", "group": "OH", "length_ang": 1.798, "bond_order": 1.06, "charge": -0.75, "hydrogen_bonds_accepted": 0, "angle_from_the_leaving_atom": 110}], "highest_filled_eV": -10.706, "lowest_empty_eV": 0.516}, "etchant_with_its_waters": {"molecules": "H₃O⁺ + 3 H₂O", "highest_filled_eV": -12.24, "imaginary_modes_counted_as_real_per_cm": ["30i"]}}, "mechanism": "hydrolysis, in which the metal's uptake of water isn't counted as a step of its own", "lowest_path_found": [{"point": "the reactants' complex", "molecules": "Ti₂H₁₄NO₁₀⁺ + H₂O", "free_energy_at_25_C_kJ_per_mol": {"ωB97M-V": -36.6, "PBE0-D3(BJ)": -15.0, "r²SCAN-D4": -24.2, "LC-ωPBE-D3(BJ)": -29.3, "ωB97M-V in C-PCM": -45.7}, "energy_without_thermal_terms_by_ωB97M-V_kJ_per_mol": -116.9, "centre": "Ti3", "centre's_charge": 1.5, "centre's_neighbours": [{"atoms": "Ti3–N6", "group": "NH₂(Ti), which leaves", "length_ang": 2.057, "bond_order": 0.61, "charge": -0.91, "hydrogen_bonds_accepted": 0}, {"atoms": "Ti3–O1", "group": "OH(O)", "length_ang": 2.084, "bond_order": 0.35, "charge": -0.4, "hydrogen_bonds_accepted": 0, "angle_from_the_leaving_atom": 94}, {"atoms": "Ti3–O2", "group": "O(O)", "length_ang": 1.878, "bond_order": 0.8, "charge": -0.42, "hydrogen_bonds_accepted": 0, "angle_from_the_leaving_atom": 94}, {"atoms": "Ti3–O5", "group": "OH", "length_ang": 1.796, "bond_order": 1.08, "charge": -0.72, "hydrogen_bonds_accepted": 0, "angle_from_the_leaving_atom": 100}, {"atoms": "Ti3–O11", "group": "OH₂", "length_ang": 2.216, "bond_order": 0.27, "charge": -0.7, "hydrogen_bonds_accepted": 0, "angle_from_the_leaving_atom": 170}, {"atoms": "Ti3–O13", "group": "OH", "length_ang": 1.915, "bond_order": 0.68, "charge": -0.81, "hydrogen_bonds_accepted": 2, "angle_from_the_leaving_atom": 89}]}, {"point": "saddle 1", "what": "Between the two ends of its descents, Ti3–N6 breaks.", "unstable_mode_per_cm": "138i", "that_mode_mostly_changes": ["Ti3–N6"], "free_energy_at_25_C_kJ_per_mol": {"ωB97M-V": -13.0, "PBE0-D3(BJ)": 6.7, "r²SCAN-D4": -6.7, "LC-ωPBE-D3(BJ)": 2.8, "ωB97M-V in C-PCM": -29.8}, "energy_without_thermal_terms_by_ωB97M-V_kJ_per_mol": -85.5, "centre": "Ti3", "centre's_charge": 1.48, "centre's_neighbours": [{"atoms": "Ti3–N6", "group": "NH₂(Ti), which leaves", "length_ang": 2.573, "bond_order": 0.19, "charge": -0.9, "hydrogen_bonds_accepted": 0}, {"atoms": "Ti3–O1", "group": "OH(O)", "length_ang": 2.136, "bond_order": 0.3, "charge": -0.39, "hydrogen_bonds_accepted": 0, "angle_from_the_leaving_atom": 88}, {"atoms": "Ti3–O2", "group": "O(O)", "length_ang": 1.899, "bond_order": 0.73, "charge": -0.45, "hydrogen_bonds_accepted": 0, "angle_from_the_leaving_atom": 84}, {"atoms": "Ti3–O4", "group": "OH", "length_ang": 1.832, "bond_order": 0.95, "charge": -0.79, "hydrogen_bonds_accepted": 0, "angle_from_the_leaving_atom": 81}, {"atoms": "Ti3–O5", "group": "OH", "length_ang": 1.826, "bond_order": 1.0, "charge": -0.77, "hydrogen_bonds_accepted": 0, "angle_from_the_leaving_atom": 172}, {"atoms": "Ti3–O12", "group": "OH", "length_ang": 1.916, "bond_order": 0.69, "charge": -0.82, "hydrogen_bonds_accepted": 1, "angle_from_the_leaving_atom": 77}]}, {"point": "the products' complex", "molecules": "TiH₉O₇⁺ + TiH₇NO₄", "free_energy_at_25_C_kJ_per_mol": {"ωB97M-V": -111.0, "PBE0-D3(BJ)": -89.4, "r²SCAN-D4": -108.3, "LC-ωPBE-D3(BJ)": -100.6, "ωB97M-V in C-PCM": -125.7}, "energy_without_thermal_terms_by_ωB97M-V_kJ_per_mol": -192.3, "centre": "Ti3", "centre's_charge": 1.44, "centre's_neighbours": [{"atoms": "Ti3–N6", "group": "NH₃(Ti), which leaves", "length_ang": 6.101, "bond_order": 0, "charge": -0.8, "hydrogen_bonds_accepted": 0}, {"atoms": "Ti3–O1", "group": "O(O)", "length_ang": 1.866, "bond_order": 0.85, "charge": -0.43, "hydrogen_bonds_accepted": 0}, {"atoms": "Ti3–O2", "group": "O(O)", "length_ang": 1.872, "bond_order": 0.83, "charge": -0.43, "hydrogen_bonds_accepted": 0}, {"atoms": "Ti3–O4", "group": "OH₂", "length_ang": 2.165, "bond_order": 0.31, "charge": -0.69, "hydrogen_bonds_accepted": 0}, {"atoms": "Ti3–O5", "group": "OH", "length_ang": 1.842, "bond_order": 0.96, "charge": -0.79, "hydrogen_bonds_accepted": 0}, {"atoms": "Ti3–O11", "group": "OH₂", "length_ang": 2.189, "bond_order": 0.29, "charge": -0.72, "hydrogen_bonds_accepted": 0}, {"atoms": "Ti3–O13", "group": "OH₂", "length_ang": 2.102, "bond_order": 0.38, "charge": -0.7, "hydrogen_bonds_accepted": 0}, {"atoms": "Ti3–O14", "group": "OH₂", "length_ang": 2.155, "bond_order": 0.3, "charge": -0.72, "hydrogen_bonds_accepted": 0}]}], "barrier": {"at_25_C_kJ_per_mol": {"ωB97M-V": 23.5, "PBE0-D3(BJ)": 21.7, "r²SCAN-D4": 17.6, "LC-ωPBE-D3(BJ)": 32.0, "ωB97M-V in C-PCM": 15.9}, "range_over_the_methods_kJ_per_mol": 16.1, "that_range_as_percent_of_ωB97M-V's_barrier": 68, "by_ωB97M-V_it_runs": "from the reactants' complex to saddle 1", "its_parts_by_ωB97M-V_kJ_per_mol": {"energy_in_a_vacuum": 74.8, "the_continuum": -43.4, "zero_point_energy": -7.9, "thermal_enthalpy": -0.1, "minus_T_times_entropy": 0.0}, "the_same_rise_by_the_structures'_B3LYP-D4_kJ_per_mol": 22.9}, "rates": [{"celsius": 25, "barrier_by_ωB97M-V_kJ_per_mol": 23.5, "log10_of_the_rate_per_second_with_1_mol_per_L_of_etchant": {"ωB97M-V": 8.7, "PBE0-D3(BJ)": 9.0, "r²SCAN-D4": 9.7, "LC-ωPBE-D3(BJ)": 7.2, "ωB97M-V in C-PCM": 10.0}}, {"celsius": 80, "barrier_by_ωB97M-V_kJ_per_mol": 23.6, "log10_of_the_rate_per_second_with_1_mol_per_L_of_etchant": {"ωB97M-V": 9.4, "PBE0-D3(BJ)": 9.6, "r²SCAN-D4": 10.3, "LC-ωPBE-D3(BJ)": 8.1, "ωB97M-V in C-PCM": 10.5}}, {"celsius": 160, "barrier_by_ωB97M-V_kJ_per_mol": 23.7, "log10_of_the_rate_per_second_with_1_mol_per_L_of_etchant": {"ωB97M-V": 10.1, "PBE0-D3(BJ)": 9.0, "r²SCAN-D4": 10.6, "LC-ωPBE-D3(BJ)": 9.1, "ωB97M-V in C-PCM": 11.0}}], "net_reaction": {"about": "That bond's reaction with the neutral reagent, between separate molecules in the continuum with no explicit water, each at 1 mol/L but for water, which is pure. The form of O[O][Ti]([OH])([OH])[NH][Ti]([OH])([OH])[OH] that is used has NH₂(Ti)(Ti) and O(Ti) in place of the named form's NH(Ti)(Ti) and OH(Ti), since none was found that is clearly lower by ωB97M-V. The form of [NH2][Ti]([OH])([OH])[OH] that is used has NH₃(Ti) and O(Ti) in place of the named form's NH₂(Ti) and OH(Ti), since none was found that is clearly lower by ωB97M-V. Against eight measured equilibria, ωB97M-V's net reactions are 28 kJ/mol (109%) too favourable for the four in which HF replaces a borate's OH, and 6 (47%) off on average for the rest.", "smiles": "O + O[O][Ti]([OH])([OH])[NH][Ti]([OH])([OH])[OH] >> O[O][Ti]([OH])([OH])[OH] + [NH2][Ti]([OH])([OH])[OH]", "free_energy_at_25_C_kJ_per_mol": {"ωB97M-V": -48.9, "PBE0-D3(BJ)": -39.0, "r²SCAN-D4": -41.6, "LC-ωPBE-D3(BJ)": -44.3, "CCSD(T)": -53.8, "ωB97M-V in C-PCM": -49.7}, "energy_without_thermal_terms_by_ωB97M-V_kJ_per_mol": -28.7}, "starts_in_the_search": 9611, "series": ["Ti(OH)₂–NHTi(OH)₃, with OH or OOH on the centre, in which what changes is the number of OOH groups on the centre", "Ti(OOH)(OH)₂–NHTi(OH)₃ with each etchant"], "structures_ang": {"the separate cluster": ["O 0.306 1.453 1.541", "O -0.389 2.413 0.696", "Ti 0.699 1.477 -0.501", "O -0.212 1.579 -2.054", "O 2.331 2.186 -0.757", "N 0.823 -0.584 -0.375", "Ti -0.826 -1.591 0.425", "O -0.344 -3.295 0.944", "O -1.180 -0.556 1.719", "O -2.134 -1.607 -0.872", "H -0.382 0.675 1.721", "H -1.145 1.363 -2.215", "H 2.814 2.800 -0.179", "H 1.059 -0.968 -1.298", "H -0.162 -3.550 1.862", "H 1.618 -0.811 0.239", "H -2.877 -0.984 -0.896"], "the reactants' complex": ["O -1.341 0.310 2.018", "O -2.414 -0.591 1.609", "Ti -0.857 -1.442 0.997", "O 2.519 -1.250 -1.276", "O -1.442 -3.087 0.577", "N -0.906 -0.548 -0.856", "Ti -0.432 1.520 -1.279", "O -1.427 1.833 -2.542", "O 1.395 1.385 0.435", "O -1.434 2.078 0.272", "O -0.497 -2.196 3.050", "O 0.618 3.420 -1.387", "O 1.049 -1.247 1.001", "O 1.232 0.752 -2.361", "H -1.408 1.117 1.331", "H 2.406 -2.078 -1.768", "H -2.199 -3.647 0.809", "H -1.859 -0.677 -1.211", "H 0.718 3.818 -2.268", "H 1.143 1.913 1.207", "H 2.001 -1.366 -0.439", "H -0.250 -1.526 3.709", "H -0.312 -1.117 -1.469", "H -1.241 -2.685 3.440", "H 1.499 3.439 -0.977", "H -2.323 2.442 0.146", "H 1.374 0.446 0.748", "H 1.561 -1.548 1.767", "H 1.758 -0.027 -1.986", "H 1.068 0.555 -3.297"], "saddle 1": ["O -2.587 1.330 -1.438", "O -3.383 0.971 -0.270", "Ti -2.171 2.246 0.446", "O -2.534 2.166 2.240", "O -2.962 3.843 0.048", "N -0.758 0.181 1.041", "Ti 0.152 -0.901 -0.317", "O -1.012 -0.668 -1.737", "O 1.174 0.910 -0.758", "O -0.334 -2.575 0.166", "O 1.677 -1.647 -1.651", "O -0.388 2.785 0.001", "O 3.460 -2.930 -0.085", "O 1.833 -1.094 1.098", "H -2.008 0.510 -1.619", "H -2.417 1.422 2.851", "H -3.897 4.039 0.229", "H -1.393 -0.371 1.623", "H -1.160 -1.307 -2.453", "H 0.623 1.728 -0.487", "H 0.077 -3.143 0.837", "H 2.111 -0.984 -2.212", "H -0.137 0.697 1.670", "H 2.400 -2.186 -1.240", "H 2.059 1.022 -0.377", "H -0.268 3.665 -0.389", "H 4.414 -2.778 -0.177", "H 3.360 -3.883 0.075", "H 2.495 -1.790 0.867", "H 1.572 -1.259 2.018"], "the products' complex": ["O -1.927 -3.207 -0.113", "O -0.801 -3.907 0.440", "Ti -0.918 -2.136 1.035", "O 0.877 -2.794 2.051", "O -1.849 -2.283 2.616", "N 2.105 2.272 -1.908", "Ti 0.046 2.038 -1.031", "O 0.971 1.728 0.565", "O -0.249 3.705 -1.709", "O -1.631 1.793 -0.193", "O -0.071 -0.314 1.904", "O -0.104 0.530 -2.083", "O -2.241 -0.697 0.261", "O 0.480 -1.549 -0.497", "H -1.995 0.275 0.131", "H 1.432 -3.456 1.608", "H -1.411 -2.389 3.475", "H 2.624 3.069 -1.529", "H 0.350 0.424 1.376", "H 0.072 0.469 -3.035", "H 1.927 1.855 0.662", "H 2.061 2.409 -2.922", "H 0.244 -0.832 -1.147", "H 0.415 4.347 -2.003", "H -0.671 0.115 2.532", "H 2.682 1.441 -1.752", "H -2.763 -0.960 -0.513", "H -1.953 2.399 0.494", "H 0.836 -2.288 -1.014", "H 1.461 -2.058 2.299"]}, "run_times": ["search by a learned potential (OrbMol-v2) plus a model of solvation (30 atoms): 694 s on 32 vCPUs (Intel Xeon).", "convergence of saddles, with the descents to their ends, by B3LYP-D4 in C-PCM water, in PySCF, 3 runs (30 atoms): 1,062 to 2,041 s each on 16 vCPUs (AMD EPYC).", "relaxation of the lowest candidates by B3LYP-D4 in C-PCM water, in PySCF, 5 runs (30 atoms): 520 to 1,215 s each on 16 vCPUs (AMD EPYC).", "search by a learned potential (OrbMol-v2) plus a model of solvation, 9 runs (10 to 30 atoms): 38 to 1,075 s each on 16 vCPUs (AMD EPYC, Intel Xeon).", "vibrations by B3LYP-D4 in C-PCM water, in PySCF, 3 runs (30 atoms): 993 to 1,510 s each on 32 vCPUs (AMD EPYC).", "def2-TZVPD single points in PySCF, in four functionals in SMD water, and in ωB97M-V also in C-PCM and a vacuum, 7 runs (30 atoms): 1,113 to 1,385 s each on 8 vCPUs (AMD EPYC, Intel Xeon).", "relaxation of the lowest candidates by B3LYP-D4 in C-PCM water, in PySCF (17 atoms): 375 s on 8 vCPUs (AMD EPYC).", "vibrations by B3LYP-D4 in C-PCM water, in PySCF (17 atoms): 475 s on 16 vCPUs (AMD EPYC).", "relaxation of the lowest candidates by B3LYP-D4 in C-PCM water, in PySCF, 4 runs (3 to 13 atoms): 17 to 126 s each on 4 vCPUs (AMD EPYC).", "vibrations by B3LYP-D4 in C-PCM water, in PySCF, 4 runs (3 to 13 atoms): 7 to 189 s each on 4 vCPUs (AMD EPYC, Intel Xeon).", "search by a learned potential (OrbMol-v2) plus a model of solvation, 3 runs (3 to 10 atoms): 10 to 238 s each on 4 vCPUs (AMD EPYC).", "def2-TZVPD single points in PySCF, in four functionals in SMD water, and in ωB97M-V also in C-PCM and a vacuum, 5 runs (3 to 17 atoms): 18 to 660 s each on 4 vCPUs (AMD EPYC)."]}